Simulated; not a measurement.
{"formula": "KSrInCl6", "space_group": "P-31c", "property": "band gap", "method": {"name": "HSE06, without phonons or spin–orbit coupling, but for the values that name the coupling", "program": "dft"}, "values": {"band_gap_eV": 5.3, "gap_type": "direct", "valence_top_at": "Γ", "conduction_bottom_at": "Γ", "least_direct_gap_eV": 5.3, "band_gap_with_spin_orbit_eV": 5.3}, "structure": {"cell": {"a": 7.131, "c": 12.494}, "sites": [["K", "2b", 0, 0, 0], ["Sr", "2c", "1/3", "2/3", 0.25], ["In", "2d", "2/3", "1/3", 0.25], ["Cl", "12i", 0.0381, 0.3837, 0.6325]], "relaxed_in": "r²SCAN+rVV10", "starting_structure": "a calculated one from the Alexandria database"}, "ground_state": {"method": "r²SCAN+rVV10", "program": "dft", "energy_above_hull_meV_per_atom": 38, "band_gap_eV": 4.45, "magnetic_order": "none"}, "notes_on_the_results": {"notes": ["Spin–orbit coupling doesn't change the gap in r²SCAN on this structure, and so is taken not to change HSE06's."], "on_the_method": {"known_error": "In our tests on ten ionic halides to which it gave 4 to 6 eV, HSE06 was 1.1 to 2.6 eV narrower than the measured band gap."}}, "run_times": {"this_property": ["HSE06 single point with band energies (18 atoms, 12 k-points, bands at 2 k-points): 57 s on 16 vCPUs (Intel Xeon).", "r²SCAN single point, 2 runs (18 atoms): 13 s (32 k-points) and 18 s (75 k-points) on 4 vCPUs (Intel Xeon).", "r²SCAN single point with band energies (18 atoms, 32 k-points, bands at 25 k-points): 9 s on 16 vCPUs (Intel Xeon).", "r²SCAN single point with band energies (18 atoms, 32 k-points, bands at 15 k-points): 19 s on 4 vCPUs (Intel Xeon).", "r²SCAN+SOC single point with band energies (18 atoms, 32 k-points, with a search for the band edges over many further k-points): 18 s on 16 vCPUs (Intel Xeon).", "Together these used 26 vCPU-minutes.", "Of these, the runs added for a study of the band edges with spin–orbit coupling (methods run: r²SCAN, r²SCAN+SOC) used 11 vCPU-minutes.", "A calculation may also rest on runs that weren't added for it."]}}